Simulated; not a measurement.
{"formula": "InNb(PO4)2", "space_group": "C2/m", "property": "electric field gradients and quadrupole couplings", "method": {"name": "r²SCAN", "program": "dft", "known_error": "In our tests on 74 crystals, 83 quadrupole couplings of various elements lay typically 10% from the measured ones, and within 25% four times in five, though small ones can be far off."}, "notes": ["The gradients are for atoms at rest. Vzz is the tensor's principal value of largest size. A coupling is the size of eQVzz/h, for the isotope's tabulated quadrupole moment Q (Stone, IAEA, INDC(NDS)-0833, 2021). A site's number counts its element's sites in the structure's order.", "Spin–orbit coupling is left out, which can move the gradients at and beside In. In our tests it moved some heavy elements' by next to nothing, and Bi's in Bi₂Se₃ by over half.", "The remaining notes are on the crystal's structure and ground state.", "The gap in r²SCAN is typically 20 to 30% too narrow, by our tests."], "caution": "Some of these results are doubtful; see the notes after them.", "structure": {"cell": {"a": 8.609, "b": 5.254, "c": 8.346, "beta": 91.72}, "sites": [["In", "2a", 0, 0, 0], ["Nb", "2c", 0, 0, 0.5], ["P", "4i", 0.353, 0, 0.7043], ["O", "4i", 0.2134, 0, 0.5805], ["O", "4i", 0.3067, 0, 0.8735], ["O", "8j", 0.0479, 0.2636, 0.3398]], "relaxed_in": "r²SCAN", "starting_structure": "a calculated one, made by putting other elements into a structure from the Materials Project or the Crystallography Open Database and relaxing it with the learned potential PET-OMat"}, "values": {"sites": {"In": {"Vzz_1e21_V_per_m2": -3.38, "asymmetry": 0.3, "Vzz_axis": "towards a neighbouring O", "isotope": "115In", "quadrupole_coupling_size_MHz": 63.1, "highest_NQR_line_MHz": 10.4}, "Nb": {"Vzz_1e21_V_per_m2": -3.18, "asymmetry": 0.83, "isotope": "93Nb", "quadrupole_coupling_size_MHz": 24.6, "highest_NQR_line_MHz": 3.86}, "P": {"Vzz_1e21_V_per_m2": -5.36, "asymmetry": 0.17}, "O1": {"Vzz_1e21_V_per_m2": 9.15, "asymmetry": 0.02, "isotope": "17O", "quadrupole_coupling_size_MHz": 5.67, "highest_NQR_line_MHz": 1.7}, "O2": {"Vzz_1e21_V_per_m2": 7.22, "asymmetry": 0.12, "isotope": "17O", "quadrupole_coupling_size_MHz": 4.47, "highest_NQR_line_MHz": 1.34}, "O3": {"Vzz_1e21_V_per_m2": 9.25, "asymmetry": 0.08, "isotope": "17O", "quadrupole_coupling_size_MHz": 5.73, "highest_NQR_line_MHz": 1.72}}}, "ground_state": {"method": "r²SCAN", "program": "dft", "energy_above_hull_meV_per_atom": 78, "magnetic_order": "none"}, "notes_on_the_results": {"notes": ["By Löwdin's projections, In's p orbital along the axis of Vzz holds 0.19 electrons, and the two across it 0.13 each on average. These counts move charge from anions to cations, so they compare only between sites with like neighbours, and to about 0.03 electron. In our tests an imbalance of under 0.2 electron followed the gradient poorly.", "Where the asymmetry is near 1, Vzz's sign and axis say little."]}, "run_times": {"this_property": ["r²SCAN single point with electric field gradients (12 atoms, 243 k-points): 17 s on 4 vCPUs (AMD EPYC).", "r²SCAN single point (12 atoms, 243 k-points): 23 s on 4 vCPUs (AMD EPYC).", "Together these used 2.7 vCPU-minutes."]}}